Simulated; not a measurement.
{"formula": "FeV3Sb2(PO4)6", "space_group": "P1", "property": "effective masses", "method": {"name": "r²SCAN+U without spin–orbit coupling or phonons, as the bare bands' conductivity masses, averaged over each edge's carriers at 300 K", "program": "The DFT code and BoltzTraP2 26.3.1"}, "notes": ["A carrier's mass is the harmonic mean over directions.", "The distance to the next band is the least at one k-point, among the states within 0.1 eV of the edge.", "A density-of-states mass is that of one band with both spins which would hold as many carriers.", "The moments are held in their order, which a real crystal may have lost at 300 K. Another order, even of nearly the same energy, can halve or double a heavy mass.", "Values are capped at 50 mₑ. A heavier mass is only rough, and the interpolation's noise can make it far too light.", "These masses can depend strongly on the U, and with the same U two codes differed by a quarter in one of our tests. Real carriers in such a crystal may hop as small polarons, which are left out.", "Coordinates of k are in the reciprocal axes of the conventional cell.", "The remaining notes are on the crystal's structure and ground state.", "In our tests on oxides, the gap in r²SCAN with a U missed measured ones by 0.5 eV on average, and was about as often too wide as too narrow.", "r²SCAN+U can choose the wrong magnetic order, or give one to a crystal that really has none.", "With a U, an order of the d orbitals can distort a crystal far more than it really does."], "caution": "Some of these results are doubtful; see the notes after them.", "values": {"electron_mass_mₑ": "over 50", "electron_masses_by_direction_mₑ": {"at 11° from [01−1]": "over 50", "at 13° from [011]": "over 50", "at 10° from the normal to the bc plane": "over 50"}, "electron_density_of_states_mass_mₑ": 18, "effective_density_of_conduction_states_at_300_K_per_cm3": 1.9e+21, "conduction_bottom_at": "zone-boundary point k = (0.5, 0.5, 0.5)", "distance_to_the_next_conduction_band_of_its_spin_eV": 0.03, "distance_to_the_conduction_bottom_of_the_other_spin_eV": 0.36, "hole_mass_mₑ": 12, "hole_masses_by_direction_mₑ": {"at 3° from the normal to the ac plane": 4.5, "at 15° from a": "over 50", "at 16° from c": "over 50"}, "hole_density_of_states_mass_mₑ": 8.3, "effective_density_of_valence_states_at_300_K_per_cm3": 6e+20, "valence_top_at": "zone-boundary point k = (0.5, 0, −0.5)", "distance_to_the_next_valence_band_of_its_spin_eV": 0.04, "distance_to_the_valence_top_of_the_other_spin_eV": 0.18}, "structure": {"cell": {"a": 8.574, "b": 8.591, "c": 8.87, "alpha": 61.44, "beta": 89.93, "gamma": 60.08}, "sites": [["Fe", "1a", 0, 0, 0], ["V", "1a", 0.2992, 0.3997, 0.9023], ["V", "1a", 0.5074, 0.9882, 0.5132], ["V", "1a", 0.8011, 0.3997, 0.4021], ["Sb", "1a", 0.1349, 0.7271, 0.4128], ["Sb", "1a", 0.6375, 0.7244, 0.9197], ["P", "1a", 0.1182, 0.4772, 0.219], ["P", "1a", 0.1966, 0.8985, 0.7177], ["P", "1a", 0.4049, 0.8992, 0.2168], ["P", "1a", 0.616, 0.1887, 0.7178], ["P", "1a", 0.6955, 0.1875, 0.219], ["P", "1a", 0.9058, 0.4771, 0.7206], ["O", "1a", 0.0431, 0.104, 0.5484], ["O", "1a", 0.0721, 0.4961, 0.7283], ["O", "1a", 0.0946, 0.6766, 0.2143], ["O", "1a", 0.1463, 0.501, 0.0427], ["O", "1a", 0.1762, 0.8887, 0.8925], ["O", "1a", 0.2262, 0.7054, 0.7252], ["O", "1a", 0.2262, 0.8844, 0.2164], ["O", "1a", 0.2836, 0.283, 0.3867], ["O", "1a", 0.3536, 0.1029, 0.0453], ["O", "1a", 0.3912, 0.8814, 0.7138], ["O", "1a", 0.432, 0.3454, 0.7277], ["O", "1a", 0.4438, 0.8878, 0.3906], ["O", "1a", 0.5409, 0.3073, 0.0478], ["O", "1a", 0.5664, 0.7046, 0.2233], ["O", "1a", 0.5918, 0.0181, 0.7133], ["O", "1a", 0.6513, 0.3073, 0.5459], ["O", "1a", 0.6737, 0.0468, 0.3934], ["O", "1a", 0.7263, 0.344, 0.2263], ["O", "1a", 0.7322, 0.6738, 0.7192], ["O", "1a", 0.7809, 0.0454, 0.8902], ["O", "1a", 0.8507, 0.4979, 0.5471], ["O", "1a", 0.8882, 0.0149, 0.2139], ["O", "1a", 0.9305, 0.4995, 0.2281], ["O", "1a", 0.9354, 0.2824, 0.8918]], "relaxed_in": "r²SCAN+U (U = 2.5 eV on Fe and 1 eV on V)", "starting_structure": "a calculated one from the Materials Project"}, "ground_state": {"method": "r²SCAN+U", "program": "dft", "energy_above_hull_meV_per_atom": 50, "magnetic_order": "ferrimagnetic", "kind_of_order_is_decided_in_this_method": false}, "notes_on_the_results": {"notes": ["The conduction band comes within 0.02 eV of its bottom at the zone-boundary point k = (0.5, 0, −0.5) too.", "Electrons, whose edge lies at the zone-boundary point k = (0.5, 0.5, 0.5): 250 mₑ at 11° from [01−1], 400 at 13° from [011] and 1100 at 10° from the normal to the bc plane, with a harmonic mean of 410. Their band comes within 0.02 eV of that edge at the zone-boundary point k = (0.5, 0, −0.5), where the gap counts as direct. Their density-of-states mass, that of one band with both spins which would hold as many carriers as all their valleys do, is 17.8 mₑ. At the edge's own wavevector, the next band of its spin lies 0.07 eV higher. Among the states within 0.1 eV of the edge, that vertical distance falls to about 0.03 eV. The other spin's edge lies about 0.36 eV higher.", "Holes, whose edge lies at the zone-boundary point k = (0.5, 0, −0.5): 4.46 mₑ at 3° from the normal to the ac plane, 54 at 15° from a and 110 at 16° from c, with a harmonic mean of 11.9. Their density-of-states mass, that of one band with both spins which would hold as many carriers as all their valleys do, is 8.26 mₑ. At the edge's own wavevector, the next band of its spin lies 0.15 eV lower. Among the states within 0.1 eV of the edge, that vertical distance falls to about 0.04 eV. The other spin's edge lies about 0.18 eV lower.", "The gap of these bands, 1.15 eV, is well under HSE06's, 2.37, but HSE06 can overstate the gaps of such compounds, so either may be the nearer.", "The remaining notes are on the crystal's structure and ground state.", "The crystal's relaxation began in space group R3 with 36 atoms in the primitive cell, and didn't keep that symmetry.", "The magnetic order is undecided, since the lowest states are too close to rank with confidence."], "on_the_method": {"known_error": "We have no test on magnets or on bands as narrow as its electrons' and holes', whose masses depend strongly on the functional and the U, and whose real carriers often hop as small polarons."}}, "run_times": {"this_property": ["r²SCAN+U single point with band energies, 6 runs (36 atoms, 144 k-points, spin-polarised): from 1.9 min (bands at 1 k-point) to 5.7 min (bands at 320 k-points) on 16 vCPUs (AMD EPYC), summing to 23 min.", "BoltzTraP2, band interpolation and Boltzmann transport (36 atoms, 11 bands, 369 irreducible k-points): 6 s on 4 vCPUs (AMD EPYC).", "Together these used 6.3 vCPU-hours."]}}